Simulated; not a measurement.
{"material": "amorphous Ge₀.₉Mg₀.₁O₁.₉ on Ga₂AsP", "family": "amorphous insulators on silicon, germanium and other cubic channels", "design": {"channel": "Ga2AsP", "host": "Ge", "guest": "Mg", "share": 0.1, "nitrogen": 0}, "what": "one periodic stack of amorphous Ge₀.₉Mg₀.₁O₁.₉ and Ga₂AsP(001), with two interfaces", "formula": "Ga48Mg5As20Ge43O103P20", "method": "A stack is periodic, with two abrupt interfaces on Ga₂AsP(001), and has no native oxide, interlayer, hydrogen or fixed charge. Both of the channel's faces end in Ga. The insulator has just enough extra anions to take the electrons of the faces' cut bonds. The channel is an unstrained, ordered cell of eight atoms, and not a random alloy. The insulator was melted and quenched between the faces by the learned potential PET-MAD, with every mass set to 25 u, under restraints that keep the channel whole, its back bonds free of anions, the anions apart and the film unpolarised. Then r²SCAN relaxed it for up to about eight steps at one k-point, with the channel's inner planes held, and lined up the two sides by the potentials at their atoms. The insulator's edges are medians over 6 cells of the glass alone, which PET-MAD quenched and r²SCAN relaxed. They are from PBE0 with 1/ε∞ of exact exchange, in one snapshot of PET-MAD's zero-point and 300 K vibrations. The channel's edges are HSE06's at r²SCAN's lattice, with the valence edge raised as spin–orbit coupling raises r²SCAN's. The code is our DFT code, but for the channel's lattice and spin–orbit shift and the glass's ε∞, which are VASP's.", "check_against_measurements": {"summary": "This method failed its check, against internal photoemission from one group on 12 channels and photoemission from seven groups on silicon. Between channels, a change in the insulator's conduction edge over the channel's valence edge was 0.68 eV off (root mean square), where 0.5 was allowed and predicting no change gives 0.70. A change of insulator was 0.69 eV off for electrons, against 0.64, and 0.87 for holes, against 0.92. Without silica, both were about twice as far off as predicting no change. Against internal photoemission, the conduction edges of insulators other than silica lay 0.5 eV too low on silicon, on average, and 0.5 eV too high on germanium. Barriers for holes were 0.7 eV too high on average, and Al₂O₃'s and HfO₂'s on silicon 0.9 to 2.3 eV too high. Nine of the alloy channels weren't compared, SiGe among them. The channel's gap, which the barrier for electrons subtracts, is unchecked, as are the density, the permittivity and the bonds.", "properties": {}}, "caveats": ["The potential feels no long-range field, and it sets where the ions near the interface end up, and so the interface's dipole. Melting eight pairs again in r²SCAN moved their mean barriers by up to 0.7 eV, and the standard errors leave that out.", "A stack has a gap if r²SCAN gives it over 0.3 eV at its one k-point. The others are averaged in, and the mean is unsound if they are the majority.", "By our own rule, a cell is partly crystallised if its cations' strongest Bragg peak is over half a perfect crystal's. Glassy ones have 0.15 to 0.4 of it, and some lie between.", "The hybrid's gaps of these glasses can miss those of real films by about 2 eV either way. Silica's is 9.9 eV against a measured 8.9 (Afanas'ev and Stesmans, 2000)."], "this_stack": {"electron_barrier_ev": -0.234, "hole_barrier_ev": 4.699, "r2scan_gap_at_one_k_point_ev": 1.075}, "mean_of_all_stacks": {"electron_barrier_ev": -0.108, "hole_barrier_ev": 4.573, "percent_with_a_gap": 100.0}, "partly_crystallised": false, "strongest_bragg_peak_of_the_cations": 0.235, "mean_atom_of_the_channel_faces": {"bonds_to_insulator_anions": 2.0, "bonds_to_insulator_cations": 0.0, "bonds_along_the_face": 0.0, "share_with_under_four_bonds": 0.062}, "largest_force_left_ev_angstrom": 0.379, "quench_ps": 14.4, "structure_from_learned_potential": {"lattice_angstrom": [[11.115, 0.0, 0.0], [0.0, 11.115, 0.0], [0.0, 0.0, 33.051]], "sites_fractional": [["Ga", 0.9718, 0.9663, 0.4231], ["Ga", 0.2681, 0.292, 0.4223], ["Ga", 0.9837, 0.4624, 0.4225], ["Ga", 0.258, 0.7707, 0.4129], ["Ga", 0.4966, 0.9792, 0.414], ["Ga", 0.7698, 0.2661, 0.4172], ["Ga", 0.5371, 0.5135, 0.4233], ["Ga", 0.7529, 0.7577, 0.4204], ["P", 0.1282, 0.3775, 0.3774], ["As", 0.3776, 0.136, 0.3819], ["P", 0.1196, 0.8825, 0.3768], ["As", 0.385, 0.6241, 0.3803], ["P", 0.6328, 0.3806, 0.3775], ["As", 0.883, 0.1216, 0.3786], ["P", 0.6294, 0.8707, 0.3752], ["As", 0.8823, 0.6223, 0.3816], ["Ga", 0.0084, 0.2478, 0.3367], ["Ga", 0.247, 0.0081, 0.3375], ["Ga", 0.0042, 0.7482, 0.3369], ["Ga", 0.2488, 0.504, 0.337], ["Ga", 0.5076, 0.254, 0.3373], ["Ga", 0.7499, 0.0046, 0.3364], ["Ga", 0.5037, 0.7485, 0.3354], ["Ga", 0.7522, 0.5059, 0.3368], ["P", 0.125, 0.125, 0.2943], ["As", 0.375, 0.375, 0.2943], ["P", 0.125, 0.625, 0.2943], ["As", 0.375, 0.875, 0.2943], ["P", 0.625, 0.125, 0.2943], ["As", 0.875, 0.375, 0.2943], ["P", 0.625, 0.625, 0.2943], ["As", 0.875, 0.875, 0.2943], ["Ga", 0.0044, 0.0, 0.2522], ["Ga", 0.2456, 0.25, 0.2522], ["Ga", 0.0044, 0.5, 0.2522], ["Ga", 0.2456, 0.75, 0.2522], ["Ga", 0.5044, 0.0, 0.2522], ["Ga", 0.7456, 0.25, 0.2522], ["Ga", 0.5044, 0.5, 0.2522], ["Ga", 0.7456, 0.75, 0.2522], ["P", 0.125, 0.375, 0.2102], ["As", 0.375, 0.125, 0.2102], ["P", 0.125, 0.875, 0.2102], ["As", 0.375, 0.625, 0.2102], ["P", 0.625, 0.375, 0.2102], ["As", 0.875, 0.125, 0.2102], ["P", 0.625, 0.875, 0.2102], ["As", 0.875, 0.625, 0.2102], ["Ga", 0.0044, 0.25, 0.1682], ["Ga", 0.2456, 0.0, 0.1682], ["Ga", 0.0044, 0.75, 0.1682], ["Ga", 0.2456, 0.5, 0.1682], ["Ga", 0.5044, 0.25, 0.1682], ["Ga", 0.7456, 0.0, 0.1682], ["Ga", 0.5044, 0.75, 0.1682], ["Ga", 0.7456, 0.5, 0.1682], ["P", 0.125, 0.125, 0.1261], ["As", 0.375, 0.375, 0.1261], ["P", 0.125, 0.625, 0.1261], ["As", 0.375, 0.875, 0.1261], ["P", 0.625, 0.125, 0.1261], ["As", 0.875, 0.375, 0.1261], ["P", 0.625, 0.625, 0.1261], ["As", 0.875, 0.875, 0.1261], ["Ga", 0.006, 0.0021, 0.0839], ["Ga", 0.243, 0.2526, 0.083], ["Ga", 0.0103, 0.4958, 0.083], ["Ga", 0.2508, 0.7419, 0.0849], ["Ga", 0.5077, 0.9982, 0.0814], ["Ga", 0.7463, 0.2476, 0.0827], ["Ga", 0.5043, 0.4974, 0.0829], ["Ga", 0.7444, 0.7512, 0.0839], ["P", 0.1398, 0.3856, 0.039], ["As", 0.3615, 0.1176, 0.041], ["P", 0.1198, 0.8593, 0.0461], ["As", 0.3835, 0.6288, 0.0399], ["P", 0.6095, 0.3544, 0.0401], ["As", 0.8847, 0.1315, 0.0412], ["P", 0.6355, 0.8779, 0.0395], ["As", 0.8694, 0.6151, 0.0445], ["Ga", 0.0147, 0.263, 0.9998], ["Ga", 0.2613, 0.9518, 0.0045], ["Ga", 0.9747, 0.7564, 0.003], ["Ga", 0.2924, 0.4849, 0.9928], ["Ga", 0.4603, 0.2441, 0.9918], ["Ga", 0.7885, 0.9795, 0.999], ["Ga", 0.5239, 0.7433, 0.996], ["Ga", 0.7062, 0.5157, 0.0107], ["O", 0.823, 0.4151, 0.8848], ["O", 0.2139, 0.8066, 0.5706], ["Ge", 0.013, 0.6322, 0.7648], ["Ge", 0.9163, 0.8103, 0.6228], ["Ge", 0.5321, 0.5784, 0.5968], ["O", 0.6475, 0.1164, 0.5376], ["O", 0.173, 0.3529, 0.697], ["Ge", 0.78, 0.4843, 0.57], ["O", 0.2391, 0.4, 0.6099], ["Ge", 0.3707, 0.3543, 0.5849], ["Ge", 0.8465, 0.3193, 0.9261], ["O", 0.2851, 0.9754, 0.6296], ["O", 0.9219, 0.4775, 0.5939], ["O", 0.643, 0.6452, 0.4477], ["Ge", 0.4658, 0.9468, 0.934], ["O", 0.3498, 0.9705, 0.8986], ["O", 0.1869, 0.8551, 0.7462], ["O", 0.5798, 0.4139, 0.8381], ["O", 0.6934, 0.8417, 0.7102], ["Ge", 0.9888, 0.1811, 0.7957], ["O", 0.3146, 0.0132, 0.5142], ["Ge", 0.3323, 0.5664, 0.8292], ["Ge", 0.2056, 0.8393, 0.6217], ["O", 0.4994, 0.012, 0.741], ["O", 0.4927, 0.7719, 0.9349], ["O", 0.584, 0.208, 0.7975], ["Ge", 0.6572, 0.1416, 0.9289], ["O", 0.2726, 0.5929, 0.9499], ["Mg", 0.5389, 0.1327, 0.5851], ["O", 0.5328, 0.9814, 0.4726], ["O", 0.9045, 0.7405, 0.5759], ["O", 0.1048, 0.2713, 0.8116], ["O", 0.0392, 0.0329, 0.7846], ["O", 0.3975, 0.4753, 0.7896], ["O", 0.5964, 0.9702, 0.9027], ["O", 0.498, 0.4229, 0.6049], ["O", 0.399, 0.7646, 0.5122], ["O", 0.3586, 0.2712, 0.8354], ["O", 0.0341, 0.6645, 0.9614], ["O", 0.7601, 0.0471, 0.95], ["O", 0.3875, 0.2018, 0.5871], ["Ge", 0.8344, 0.7114, 0.8273], ["O", 0.891, 0.8711, 0.9799], ["Ge", 0.7872, 0.1992, 0.5614], ["O", 0.2839, 0.0889, 0.7678], ["O", 0.9383, 0.731, 0.7308], ["O", 0.4716, 0.2188, 0.4916], ["Ge", 0.6636, 0.8859, 0.8627], ["O", 0.102, 0.1555, 0.9669], ["O", 0.7366, 0.339, 0.7324], ["Ge", 0.2369, 0.089, 0.6611], ["O", 0.3708, 0.8798, 0.4359], ["O", 0.8025, 0.8072, 0.8681], ["Ge", 0.16, 0.0072, 0.7518], ["O", 0.854, 0.938, 0.5308], ["O", 0.3348, 0.5155, 0.6835], ["O", 0.4008, 0.59, 0.8753], ["Mg", 0.3056, 0.4229, 0.7373], ["Ge", 0.2069, 0.4537, 0.6579], ["O", 0.0759, 0.5056, 0.4682], ["O", 0.64, 0.5782, 0.9008], ["O", 0.8709, 0.3654, 0.4424], ["O", 0.1751, 0.7666, 0.8906], ["O", 0.3792, 0.3658, 0.9701], ["Ge", 0.3916, 0.6649, 0.674], ["O", 0.706, 0.7621, 0.5118], ["O", 0.5445, 0.5936, 0.5416], ["O", 0.2099, 0.2672, 0.4717], ["Ge", 0.2032, 0.917, 0.9054], ["O", 0.3999, 0.7139, 0.7252], ["O", 0.8744, 0.1763, 0.517], ["Ge", 0.4031, 0.1376, 0.7372], ["O", 0.9621, 0.2309, 0.744], ["O", 0.9292, 0.2023, 0.9015], ["Ge", 0.3061, 0.6948, 0.549], ["Ge", 0.168, 0.7014, 0.9404], ["O", 0.5756, 0.4609, 0.4787], ["Ge", 0.4798, 0.3308, 0.8066], ["Ge", 0.7794, 0.7373, 0.7372], ["Ge", 0.2733, 0.7278, 0.7567], ["O", 0.6817, 0.1534, 0.4462], ["O", 0.1957, 0.5965, 0.5271], ["O", 0.5222, 0.6615, 0.646], ["Ge", 0.4474, 0.3725, 0.4901], ["O", 0.8809, 0.6852, 0.6529], ["O", 0.8407, 0.1982, 0.8118], ["Ge", 0.5206, 0.6757, 0.8931], ["O", 0.4236, 0.2885, 0.7512], ["Ge", 0.9571, 0.0418, 0.5148], ["Ge", 0.0978, 0.6502, 0.488], ["Ge", 0.597, 0.124, 0.4879], ["Ge", 0.0762, 0.1653, 0.9155], ["O", 0.0417, 0.0322, 0.4707], ["Ge", 0.6416, 0.986, 0.7211], ["O", 0.1939, 0.8698, 0.9573], ["O", 0.7501, 0.071, 0.7481], ["O", 0.8484, 0.8745, 0.441], ["O", 0.1654, 0.6081, 0.7497], ["O", 0.1035, 0.027, 0.8898], ["Ge", 0.8533, 0.781, 0.5275], ["O", 0.1294, 0.0667, 0.7017], ["O", 0.1374, 0.2732, 0.5482], ["O", 0.3118, 0.7098, 0.8073], ["O", 0.8935, 0.4356, 0.6777], ["O", 0.9155, 0.1957, 0.5968], ["O", 0.6845, 0.9907, 0.8242], ["O", 0.5087, 0.1239, 0.9496], ["O", 0.2036, 0.4799, 0.8406], ["Mg", 0.0404, 0.2345, 0.6884], ["O", 0.7046, 0.2857, 0.9476], ["O", 0.9637, 0.7239, 0.4956], ["O", 0.8644, 0.1634, 0.6783], ["Ge", 0.7733, 0.0722, 0.646], ["O", 0.556, 0.7752, 0.8528], ["O", 0.7686, 0.5697, 0.8256], ["Mg", 0.1728, 0.4019, 0.5098], ["O", 0.2647, 0.744, 0.658], ["O", 0.935, 0.3694, 0.9657], ["O", 0.6732, 0.1916, 0.8781], ["O", 0.1755, 0.2738, 0.8951], ["O", 0.4199, 0.9154, 0.9841], ["O", 0.8197, 0.9324, 0.6293], ["O", 0.7913, 0.5456, 0.5212], ["O", 0.9432, 0.4907, 0.7589], ["O", 0.1283, 0.1777, 0.6339], ["Ge", 0.8241, 0.4706, 0.7248], ["O", 0.6386, 0.055, 0.6734], ["Mg", 0.195, 0.1319, 0.5075], ["Ge", 0.0671, 0.1844, 0.5831], ["O", 0.385, 0.4093, 0.4419], ["Ge", 0.3876, 0.9059, 0.4893], ["O", 0.0759, 0.0513, 0.5519], ["O", 0.7017, 0.1458, 0.6063], ["O", 0.3717, 0.6236, 0.5895], ["O", 0.3622, 0.1512, 0.6849], ["O", 0.7258, 0.5926, 0.724], ["Ge", 0.653, 0.6097, 0.5031], ["Ge", 0.6981, 0.4839, 0.8633], ["O", 0.1843, 0.7478, 0.4609], ["O", 0.3527, 0.404, 0.5318], ["O", 0.6935, 0.5672, 0.6039], ["O", 0.0567, 0.8733, 0.6338], ["Ge", 0.9414, 0.5433, 0.6417], ["O", 0.6216, 0.6179, 0.9818], ["O", 0.7228, 0.3411, 0.5591], ["Ge", 0.2135, 0.3225, 0.8475], ["Ge", 0.8117, 0.2019, 0.7289], ["Ge", 0.6955, 0.1468, 0.8289], ["O", 0.9881, 0.6911, 0.8135], ["O", 0.7587, 0.7831, 0.7868], ["O", 0.0963, 0.5616, 0.6488]]}, "structure_after_r2scan": {"lattice_angstrom": [[11.115, 0.0, 0.0], [0.0, 11.115, 0.0], [0.0, 0.0, 33.051]], "sites_fractional": [["Ga", 0.9674, 0.9602, 0.4211], ["Ga", 0.2547, 0.2778, 0.4202], ["Ga", 0.9746, 0.4583, 0.4199], ["Ga", 0.2519, 0.7673, 0.4127], ["Ga", 0.4921, 0.9779, 0.4132], ["Ga", 0.7637, 0.2656, 0.4175], ["Ga", 0.5325, 0.5116, 0.4212], ["Ga", 0.7491, 0.7582, 0.4206], ["P", 0.122, 0.3742, 0.3762], ["As", 0.373, 0.1306, 0.3808], ["P", 0.1163, 0.8793, 0.3759], ["As", 0.3786, 0.6202, 0.381], ["P", 0.6305, 0.3795, 0.3769], ["As", 0.8777, 0.1195, 0.3795], ["P", 0.6264, 0.8695, 0.3754], ["As", 0.8782, 0.6225, 0.3817], ["Ga", 0.0036, 0.2439, 0.3359], ["Ga", 0.2446, 0.0045, 0.3363], ["Ga", 0.0017, 0.7452, 0.336], ["Ga", 0.2452, 0.5005, 0.3363], ["Ga", 0.5054, 0.2516, 0.3368], ["Ga", 0.7473, 0.003, 0.3359], ["Ga", 0.501, 0.7454, 0.3355], ["Ga", 0.7499, 0.5052, 0.3361], ["P", 0.125, 0.125, 0.2943], ["As", 0.375, 0.375, 0.2943], ["P", 0.125, 0.625, 0.2943], ["As", 0.375, 0.875, 0.2943], ["P", 0.625, 0.125, 0.2943], ["As", 0.875, 0.375, 0.2943], ["P", 0.625, 0.625, 0.2943], ["As", 0.875, 0.875, 0.2943], ["Ga", 0.0044, 0.0, 0.2522], ["Ga", 0.2456, 0.25, 0.2522], ["Ga", 0.0044, 0.5, 0.2522], ["Ga", 0.2456, 0.75, 0.2522], ["Ga", 0.5044, 0.0, 0.2522], ["Ga", 0.7456, 0.25, 0.2522], ["Ga", 0.5044, 0.5, 0.2522], ["Ga", 0.7456, 0.75, 0.2522], ["P", 0.125, 0.375, 0.2102], ["As", 0.375, 0.125, 0.2102], ["P", 0.125, 0.875, 0.2102], ["As", 0.375, 0.625, 0.2102], ["P", 0.625, 0.375, 0.2102], ["As", 0.875, 0.125, 0.2102], ["P", 0.625, 0.875, 0.2102], ["As", 0.875, 0.625, 0.2102], ["Ga", 0.0044, 0.25, 0.1682], ["Ga", 0.2456, 0.0, 0.1682], ["Ga", 0.0044, 0.75, 0.1682], ["Ga", 0.2456, 0.5, 0.1682], ["Ga", 0.5044, 0.25, 0.1682], ["Ga", 0.7456, 0.0, 0.1682], ["Ga", 0.5044, 0.75, 0.1682], ["Ga", 0.7456, 0.5, 0.1682], ["P", 0.125, 0.125, 0.1261], ["As", 0.375, 0.375, 0.1261], ["P", 0.125, 0.625, 0.1261], ["As", 0.375, 0.875, 0.1261], ["P", 0.625, 0.125, 0.1261], ["As", 0.875, 0.375, 0.1261], ["P", 0.625, 0.625, 0.1261], ["As", 0.875, 0.875, 0.1261], ["Ga", 0.0044, 0.0058, 0.0831], ["Ga", 0.2426, 0.2491, 0.0825], ["Ga", 0.0067, 0.4981, 0.0833], ["Ga", 0.2449, 0.7469, 0.086], ["Ga", 0.5043, 0.0032, 0.0833], ["Ga", 0.7457, 0.2506, 0.0826], ["Ga", 0.5024, 0.4998, 0.0842], ["Ga", 0.7465, 0.7503, 0.085], ["P", 0.1361, 0.3869, 0.04], ["As", 0.365, 0.1168, 0.0393], ["P", 0.1191, 0.8629, 0.0449], ["As", 0.3751, 0.6296, 0.0432], ["P", 0.6103, 0.3651, 0.0406], ["As", 0.8841, 0.1386, 0.0398], ["P", 0.6401, 0.8889, 0.0444], ["As", 0.8686, 0.6178, 0.0429], ["Ga", 0.0177, 0.267, 0.9979], ["Ga", 0.2698, 0.9464, 0.0033], ["Ga", 0.9691, 0.7667, 0.0027], ["Ga", 0.2781, 0.4919, 0.9957], ["Ga", 0.463, 0.2641, 0.996], ["Ga", 0.7808, 0.9896, 0.9988], ["Ga", 0.5231, 0.7518, 0.0096], ["Ga", 0.6985, 0.5292, 0.0091], ["O", 0.8243, 0.4077, 0.8775], ["O", 0.1997, 0.802, 0.5684], ["Ge", 0.9916, 0.6125, 0.7593], ["Ge", 0.8874, 0.8005, 0.6204], ["Ge", 0.5074, 0.5534, 0.5931], ["O", 0.6495, 0.0974, 0.5376], ["O", 0.1512, 0.3308, 0.6959], ["Ge", 0.7588, 0.4696, 0.567], ["O", 0.2078, 0.4109, 0.6096], ["Ge", 0.3147, 0.3371, 0.5791], ["Ge", 0.8584, 0.3254, 0.9217], ["O", 0.2652, 0.9496, 0.6335], ["O", 0.8987, 0.4669, 0.5925], ["O", 0.6375, 0.6421, 0.4463], ["Ge", 0.4565, 0.8774, 0.9283], ["O", 0.3535, 0.956, 0.8977], ["O", 0.1609, 0.8393, 0.7434], ["O", 0.5799, 0.3933, 0.828], ["O", 0.6716, 0.8243, 0.7073], ["Ge", 0.9655, 0.1594, 0.7956], ["O", 0.3098, 0.0086, 0.5124], ["Ge", 0.3123, 0.5429, 0.819], ["Ge", 0.1804, 0.8224, 0.6197], ["O", 0.4798, 0.984, 0.7397], ["O", 0.4396, 0.721, 0.9232], ["O", 0.5624, 0.1749, 0.8], ["Ge", 0.6499, 0.1685, 0.9341], ["O", 0.2493, 0.5855, 0.9504], ["Mg", 0.53, 0.2072, 0.5752], ["O", 0.5252, 0.9821, 0.4726], ["O", 0.8744, 0.7241, 0.5748], ["O", 0.0871, 0.2425, 0.8108], ["O", 0.0176, 0.013, 0.783], ["O", 0.3847, 0.4514, 0.7819], ["O", 0.6002, 0.9149, 0.9105], ["O", 0.463, 0.3963, 0.5935], ["O", 0.3909, 0.7598, 0.5117], ["O", 0.3429, 0.2597, 0.8321], ["O", 0.0165, 0.6776, 0.9587], ["O", 0.7465, 0.0604, 0.9507], ["O", 0.3569, 0.1903, 0.5881], ["Ge", 0.8222, 0.6957, 0.8232], ["O", 0.8849, 0.8826, 0.9804], ["Ge", 0.7789, 0.1843, 0.5593], ["O", 0.2651, 0.067, 0.7667], ["O", 0.9132, 0.7101, 0.7262], ["O", 0.4847, 0.2289, 0.5086], ["Ge", 0.6558, 0.8569, 0.8648], ["O", 0.1033, 0.1548, 0.9658], ["O", 0.7126, 0.319, 0.7338], ["Ge", 0.2209, 0.0752, 0.6592], ["O", 0.3682, 0.8741, 0.4352], ["O", 0.7966, 0.7814, 0.8665], ["Ge", 0.1378, 0.9915, 0.7499], ["O", 0.8566, 0.9277, 0.5346], ["O", 0.3064, 0.4984, 0.683], ["O", 0.3877, 0.5485, 0.8641], ["Mg", 0.2997, 0.3885, 0.7316], ["Ge", 0.1726, 0.4427, 0.6591], ["O", 0.0688, 0.5019, 0.4656], ["O", 0.6196, 0.5458, 0.8958], ["O", 0.867, 0.3616, 0.4435], ["O", 0.1663, 0.7659, 0.8895], ["O", 0.3727, 0.3792, 0.9749], ["Ge", 0.3653, 0.6443, 0.6695], ["O", 0.6925, 0.7596, 0.5105], ["O", 0.5322, 0.5924, 0.5408], ["O", 0.1886, 0.2514, 0.4691], ["Ge", 0.202, 0.9147, 0.9039], ["O", 0.3756, 0.7052, 0.7191], ["O", 0.8694, 0.1676, 0.5148], ["Ge", 0.3861, 0.11, 0.7359], ["O", 0.9383, 0.2106, 0.7441], ["O", 0.9278, 0.1963, 0.8997], ["Ge", 0.2922, 0.6899, 0.5466], ["Ge", 0.1553, 0.7006, 0.9393], ["O", 0.5541, 0.4655, 0.4777], ["Ge", 0.4681, 0.3073, 0.803], ["Ge", 0.7562, 0.7209, 0.735], ["Ge", 0.2497, 0.7127, 0.7507], ["O", 0.6555, 0.1671, 0.4456], ["O", 0.1795, 0.5949, 0.5258], ["O", 0.4992, 0.6255, 0.6446], ["Ge", 0.4333, 0.3676, 0.4895], ["O", 0.8462, 0.6772, 0.6508], ["O", 0.8207, 0.176, 0.8141], ["Ge", 0.5, 0.6401, 0.8834], ["O", 0.4167, 0.2594, 0.7489], ["Ge", 0.9485, 0.0316, 0.5124], ["Ge", 0.0873, 0.6465, 0.4854], ["Ge", 0.5914, 0.121, 0.4893], ["Ge", 0.0759, 0.1652, 0.9146], ["O", 0.0387, 0.02, 0.4699], ["Ge", 0.6227, 0.968, 0.7193], ["O", 0.1962, 0.8697, 0.9561], ["O", 0.7302, 0.0508, 0.7474], ["O", 0.8435, 0.8748, 0.4433], ["O", 0.1429, 0.5936, 0.7444], ["O", 0.1095, 0.0297, 0.888], ["Ge", 0.8403, 0.7732, 0.5255], ["O", 0.1113, 0.0531, 0.7002], ["O", 0.1425, 0.2769, 0.5519], ["O", 0.2959, 0.69, 0.8005], ["O", 0.8423, 0.4248, 0.674], ["O", 0.9069, 0.188, 0.5941], ["O", 0.6728, 0.9718, 0.8299], ["O", 0.5081, 0.1648, 0.9541], ["O", 0.18, 0.4617, 0.8291], ["Mg", 0.0196, 0.21, 0.6881], ["O", 0.7186, 0.3088, 0.9458], ["O", 0.9492, 0.7104, 0.4948], ["O", 0.8425, 0.1483, 0.6775], ["Ge", 0.7452, 0.0656, 0.6438], ["O", 0.5503, 0.7493, 0.848], ["O", 0.751, 0.5574, 0.8198], ["Mg", 0.1521, 0.3891, 0.5039], ["O", 0.2326, 0.7137, 0.6531], ["O", 0.9561, 0.3734, 0.9591], ["O", 0.6498, 0.185, 0.8804], ["O", 0.1672, 0.2784, 0.8929], ["O", 0.4308, 0.8852, 0.9807], ["O", 0.7962, 0.9261, 0.6281], ["O", 0.7722, 0.5377, 0.5198], ["O", 0.9212, 0.4712, 0.7537], ["O", 0.1126, 0.1633, 0.6326], ["Ge", 0.7918, 0.4539, 0.7235], ["O", 0.6164, 0.0472, 0.6737], ["Mg", 0.1812, 0.1092, 0.5005], ["Ge", 0.0596, 0.1778, 0.5811], ["O", 0.3792, 0.3806, 0.4402], ["Ge", 0.3832, 0.9006, 0.4882], ["O", 0.0709, 0.0517, 0.5484], ["O", 0.6857, 0.1533, 0.6059], ["O", 0.3544, 0.6153, 0.5868], ["O", 0.3436, 0.1351, 0.6846], ["O", 0.6948, 0.5767, 0.7263], ["Ge", 0.6374, 0.6078, 0.501], ["Ge", 0.6905, 0.4635, 0.8573], ["O", 0.1729, 0.7505, 0.4607], ["O", 0.3236, 0.4011, 0.5268], ["O", 0.6663, 0.5318, 0.6037], ["O", 0.0311, 0.8563, 0.6313], ["Ge", 0.9027, 0.5326, 0.6407], ["O", 0.6163, 0.6421, 0.9832], ["O", 0.7057, 0.3244, 0.5547], ["Ge", 0.1965, 0.3088, 0.8429], ["Ge", 0.7887, 0.1831, 0.728], ["Ge", 0.6762, 0.1276, 0.8331], ["O", 0.9737, 0.6713, 0.8084], ["O", 0.747, 0.7749, 0.7842], ["O", 0.0538, 0.5433, 0.6557]]}, "definitions": "The barrier for holes is the channel's valence edge less the insulator's, and that for electrons is the insulator's conduction edge less the channel's. By our own rule, the glass's valence edge passes over one filled level for every 20 anions, which in oxides usually puts it 0.2 to 0.7 eV under the highest, and with nitrogen can put it further. Its conduction edge passes over up to as many empty levels that are spread over fewer than ten atoms.", "run_times": ["r²SCAN and HSE06 on the channel's crystal in our DFT code (8 atoms): 49 s on 16 vCPUs (AMD EPYC).", "melt, quench and vibrations of the glass with PET-MAD, 6 runs (116 atoms): 2,576 to 3,053 s each on 4 vCPUs (AMD EPYC).", "r²SCAN relaxation of the glass in our DFT code, 6 runs (116 atoms): 198 to 528 s each on 16 vCPUs (AMD EPYC, Intel Xeon).", "levels of the glass in our DFT code, once with HSE06 and twice with dielectric-dependent PBE0, 6 runs (116 atoms): 455 to 645 s each on 16 vCPUs (AMD EPYC).", "melt and quench of the insulator on the channel with PET-MAD, 10 runs (239 atoms): 1,155 to 1,737 s each on 16 vCPUs (AMD EPYC).", "r²SCAN relaxation of the stack in our DFT code, 10 runs (239 atoms): 249 to 513 s each on 16 vCPUs (AMD EPYC, Intel Xeon)."]}